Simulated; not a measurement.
{"formula": "NaUBr4", "space_group": "C2/m", "property": "electric field gradients and quadrupole couplings", "method": {"name": "r²SCAN+rVV10", "program": "dft", "known_error": "In our tests on 74 crystals, none a known magnet or with a U, 83 quadrupole couplings lay typically 10% from the measured ones, but small ones can be far off, and in four salts with nearly degenerate d orbitals Fe's Mössbauer splittings were mostly 1.6 to 3 times too large."}, "notes": ["The gradients are for atoms at rest. Vzz is the tensor's principal value of largest size. A coupling is the size of eQVzz/h, for the isotope's tabulated quadrupole moment Q (Stone, IAEA, INDC(NDS)-0833, 2021). A site's number counts its element's sites in the structure's order.", "Spin–orbit coupling is left out, which can move the gradients at and beside U. In our tests it moved some heavy elements' by next to nothing, and Bi's in Bi₂Se₃ by over half.", "The gradients are those of the magnetic state, whose order, uneven filling of the orbitals or slight distortion can give a site a gradient or an asymmetry that the structure's symmetry forbids. Where it makes a site's atoms differ, the largest is given. An NQR line leaves out the hyperfine field of that order, which would split it.", "The remaining notes are on the crystal's structure and ground state.", "A partly filled 5f shell has several states in r²SCAN, and a calculation can end in one that is up to 0.1 eV per atom above the lowest, with another gap and another ranking of the magnetic orders.", "The ground state's moments on uranium are the spins alone, without the orbital moments that spin–orbit coupling brings. The real moments on uranium, and their order, may be quite different, or they may vanish.", "r²SCAN puts the filled 5f levels of uranium too high and the empty ones too low, so the real gap may be much wider than r²SCAN's, as it was by 1.5 to 2 eV in our tests of three dioxides.", "With spin–orbit coupling a gap in r²SCAN+rVV10 is usually too narrow, so it needn't be nearer the real one than the gap without.", "r²SCAN+rVV10 can choose the wrong magnetic order, or give one to a crystal that really has none."], "caution": "The crystal's structure or ground state is in some doubt; see the notes after the results.", "structure": {"cell": {"a": 12.681, "b": 4.346, "c": 7.401, "beta": 100.96}, "sites": [["Na", "2a", 0, 0, 0], ["U", "2d", 0, 0.5, 0.5], ["Br", "4i", 0.13, 0, 0.3842], ["Br", "4i", 0.3775, 0, 0.1332]], "relaxed_in": "r²SCAN+rVV10", "starting_structure": "a calculated one from the Alexandria database"}, "values": {"sites": {"Na": {"Vzz_1e21_V_per_m2": 0.44, "asymmetry": 0.46, "isotope": "23Na", "quadrupole_coupling_size_MHz": 1.11, "highest_NQR_line_MHz": 0.576}, "U": {"Vzz_1e21_V_per_m2": null}, "Br1": {"Vzz_1e21_V_per_m2": -6.48, "asymmetry": 0.45, "Vzz_axis": "towards a neighbouring Na", "isotope": "79Br", "quadrupole_coupling_size_MHz": 48.4, "highest_NQR_line_MHz": 25.0}, "Br2": {"Vzz_1e21_V_per_m2": 4.03, "asymmetry": 0.7, "Vzz_axis": "towards a neighbouring U", "isotope": "79Br", "quadrupole_coupling_size_MHz": 30.1, "highest_NQR_line_MHz": 16.2}}}, "ground_state": {"method": "r²SCAN+rVV10", "program": "dft", "energy_above_hull_meV_per_atom": 75, "magnetic_order": "ferromagnetic", "kind_of_order_is_decided_in_this_method": false}, "notes_on_the_results": {"notes": ["In 10²¹ V/m², Vzz comes out as −17.2 (asymmetry 0.54) at U. That isn't given as a value, since the f shell may be partly filled, and this calculation can't be relied on for which of its orbitals are filled.", "By Löwdin's projections, Br1's p orbital along the axis of Vzz holds 1.85 electrons, and the two across it 1.75 each on average; Br2's p orbital along the axis of Vzz holds 1.77 electrons, and the two across it 1.86 each on average. These counts move charge from anions to cations, so they compare only between sites with like neighbours, and to about 0.03 electron. In our tests an imbalance of under 0.2 electron followed the gradient poorly.", "The remaining notes are on the crystal's structure and ground state.", "The magnetic order is undecided, since the lowest states are too close to rank with confidence.", "The gap depends on the order: in r²SCAN+rVV10 and on the same k-points, another state, with opposed spins and no net moment, has a gap that is 0.15 eV wider."]}, "run_times": {"this_property": ["r²SCAN+rVV10 single point with electric field gradients (6 atoms, 240 k-points, spin-polarised): 3.5 min on 16 vCPUs (Intel Xeon).", "r²SCAN+rVV10 single point (6 atoms, 240 k-points, spin-polarised): 2.9 min on 16 vCPUs (Intel Xeon).", "Together these used 1.7 vCPU-hours."]}}